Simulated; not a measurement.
{"formula": "Cd2P6O17", "space_group": "P2_1/c", "property": "point defect", "of": {"defect": "interstitial Cd"}, "method": {"name": "HSE06 supercell at one k-point, with the atoms held where r²SCAN left them after a search in PBEsol, and corrected for its size", "program": "VASP 6.6.1, with our DFT code for the band gap and the permittivities, and pydefect 0.10.1 for the correction"}, "notes": ["Each charge's spin was chosen at a k-point that splits degenerate levels, and in PBEsol unless another came close there, so a higher one may be the true one. Only its likeliest places were calculated, so a lower one may have been missed. Only the nearest neighbours are listed, so longer bonds may be left out.", "The remaining notes are on the crystal's structure and ground state.", "The gap in r²SCAN is typically 20 to 30% too narrow, by our tests."], "caution": "Some of these results are doubtful; see the notes after them.", "values": {"host_band_gap_eV": 6.45, "stable_charges": [2, 1, 0], "further_charges_may_be_stable": true, "transition_levels": [{"charges": "+2/+1", "above_valence_band_eV": 4.11, "below_conduction_band_eV": 2.33}, {"charges": "+1/0", "above_valence_band_eV": 4.13, "below_conduction_band_eV": 2.32}]}, "structure": {"cell": {"a": 5.518, "b": 18.145, "c": 7.64, "beta": 111.66}, "sites": [["Cd", "4e", 0.4042, 0.0722, 0.6421], ["P", "4e", 0.0064, 0.0299, 0.1948], ["P", "4e", 0.2123, 0.6773, 0.0269], ["P", "4e", 0.2354, 0.6689, 0.4216], ["O", "2a", 0, 0, 0], ["O", "4e", 0.0115, 0.1178, 0.1578], ["O", "4e", 0.0136, 0.1275, 0.5345], ["O", "4e", 0.1019, 0.7402, 0.4605], ["O", "4e", 0.2392, 0.5117, 0.279], ["O", "4e", 0.2654, 0.0113, 0.3423], ["O", "4e", 0.3228, 0.6875, 0.2538], ["O", "4e", 0.442, 0.6651, 0.9751], ["O", "4e", 0.4503, 0.6396, 0.5841]], "relaxed_in": "r²SCAN", "starting_structure": "a measured one from the Crystallography Open Database"}, "ground_state": {"method": "r²SCAN", "program": "our DFT code", "energy_above_hull_meV_per_atom": 2, "magnetic_order": "none"}, "notes_on_the_results": {"notes": ["By its imaginary polar vibration the perfect crystal would distort at 0 K, and these numbers are for the undistorted form.", "Charges from +2 to 0 were calculated, in a supercell of 150 atoms whose images lie 10.9 Å apart. There, at one mean-value k-point, away from Γ, VASP relaxed seven defect structures with PBEsol, and then, with r²SCAN, the best at each charge that the defect held. A relaxation stops, often at its first step in the second functional, once it is predicted to gain under 4 meV more in the first or 8 meV in the second, and that gain is counted. One that runs out of steps may have up to 50 meV left. The size correction (after Kumagai and Oba) uses a static permittivity taken as 4.6 to 8.6 by axis. In our DFT code's perturbation theory with r²SCAN a polar vibration is imaginary, at 31i cm⁻¹, so the crystal has no static permittivity of its own, and that vibration is taken as real and very soft.", "VASP then ran HSE06 on three of the defect's structures and on the perfect cell, with the atoms held. Those are the states that were stable in r²SCAN or might become so, and the hybrid hasn't tested any other charge. The valence-band top is the perfect cell's highest level, moved by r²SCAN's step from its k-point to the true top, and the gap of 6.4 eV is HSE06's by our DFT code.", "As the Fermi level rises through the gap, the defect's charge goes from +2 to +1, then 0. (+2/+1) lies 4.11 eV above the valence-band top and 2.33 eV below the conduction-band bottom. (+1/0) lies 4.13 eV above the valence-band top and 2.32 eV below the conduction-band bottom. No negative state was found to be stable in the gap.", "Counting from the valence-band top, the study from r²SCAN's energies, in the same gap, has (+2/0) at 4.04 eV.", "At a charge of +2, it has 6 O at 2.24 to 2.55 Å, and 2 O atoms have moved 1.0 to 1.3 Å off their sites. At a charge of +1, with one unpaired electron and 70% of the atoms' spin on one Cd, it has 4 O at 2.38 to 2.84 Å. At a charge of 0, it has 6 O at 2.67 to 3.13 Å and 1 P at 3.22 Å.", "No run was made at a negative charge, since the search stops where PBEsol shows no level of the defect's own for more electrons, so such a state isn't ruled out.", "The charge +1 is stable by only 0.01 eV, which is within this method's error, so it may not be stable at all. HSE06 often makes so wide a gap too narrow, by a few tenths of an eV or, in the widest, by over 2 eV, so levels may lie further from one edge or both than is given, and one just inside the true gap may be missed."], "on_the_method": {"known_error": "This sort of defect wasn't checked systematically, but donors' levels deeper than 0.1 eV were 0.3 eV from measured ones on average, and anion vacancies' 0.5 eV."}}, "run_times": {"this_property": ["Our DFT code, r²SCAN single point (50 atoms, 16 k-points): 8 s on 16 vCPUs (AMD EPYC).", "Our DFT code, HSE06 single point with band energies (50 atoms, 10 k-points, bands at 3 k-points): 4.5 min on 32 vCPUs (Intel Xeon).", "Our DFT code, r²SCAN single point with band energies (50 atoms, 24 k-points, bands at 4 k-points): 15 s on 16 vCPUs (AMD EPYC).", "Our DFT code, r²SCAN DFPT Γ-point phonons, permittivity and Born charges with their ground state (50 atoms, 16 k-points, further k-points of its own for the field's response): 6.1 min on 16 vCPUs (Intel Xeon).", "pydefect, finite-size charge corrections, 9 runs: 2 to 5 s each on 4 vCPUs (AMD EPYC), summing to 28 s.", "Its runs, timed or not, include those on the perfect crystal, and the semilocal search for the defect's structures."]}}